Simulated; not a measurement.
{"formula": "Ta4Nb2Mo", "space_group": "P-1", "property": "orbital make-up of the electronic states", "method": {"name": "r²SCAN, with Löwdin's projections of the states", "program": "our DFT code", "known_error": "In our tests on 61 crystals, our DFT code and VASP agreed within 0.05 eV on a centre and 1 point on a share nine times in ten, but another choice of orbitals often changes a share by 10 to 60% of itself, and typically moves a centre by 0.1 eV, or by 0.3 for an early metal's d and 0.7 for a metal's p."}, "notes": ["Our DFT code projects the states on free atoms' orbitals, made orthogonal by Löwdin's method, and our own script averages over energy, so counts and shares are approximate.", "A shell's centre is the mean energy of the middle 80% of its filled states, over all its element's atoms, and its marks are the means around their 10% and 90% points. Its count includes its share of the bonds, so a formally empty shell has one too.", "Energies are from the Fermi level, and states are counted down to −17 eV. A shell may have gaps between its marks, so its centre is a mean and needn't be a level. Weight in a distant band can pull a mark far out, and the centre too.", "Densities of states are of both spins, and are converged to about 5%, except beside narrow peaks and in dips. Those at the Fermi level are averaged over about 0.1 eV, so beside a steep edge they take in its tail.", "The rest of the states lies in shells that aren't named, such as most elements' outer s, or in no orbital, as between the atoms. Most metals' empty p shells aren't projected on, so their neighbours' counts and shares take in part of that weight.", "These states are calculated without spin–orbit coupling, which would split Ta 5d."], "structure": {"cell": {"a": 2.868, "b": 7.072, "c": 7.144, "alpha": 118.25, "beta": 97.38, "gamma": 97.5}, "sites": [["Ta", "2i", 0.1304, 0.5778, 0.8612], ["Ta", "2i", 0.2809, 0.1403, 0.7169], ["Nb", "2i", 0.4479, 0.7141, 0.5732], ["Mo", "1a", 0, 0, 0]], "relaxed_in": "r²SCAN", "starting_structure": "a calculated one from the Alexandria database"}, "values": {"filled_shells": {"Ta 5d": {"electrons_per_atom": 4.0, "centre_eV": -1.81, "lower_mark_eV": -3.7, "upper_mark_eV": -0.3}, "Nb 4d": {"electrons_per_atom": 4.3, "centre_eV": -1.75, "lower_mark_eV": -3.7, "upper_mark_eV": -0.4}, "Mo 4d": {"electrons_per_atom": 5.3, "centre_eV": -1.99, "lower_mark_eV": -3.7, "upper_mark_eV": -0.5}}, "states_at_the_fermi_level_per_eV_per_atom": 1.09, "mean_states_per_eV_per_atom_in_ranges_from_the_fermi_level": {"−1.5 to 0 eV": 1.35, "−0.3 to 0 eV": 1.26, "0 to 0.3 eV": 1.0, "0 to 1.5 eV": 0.57}, "shares_at_the_fermi_level_percent": {"Ta 5d": 53, "Nb 4d": 24, "Mo 4d": 8, "the rest": 15}, "states_at_the_fermi_level_per_eV_per_atom_of_its_element": {"Ta 5d": 1.01, "Nb 4d": 0.92, "Mo 4d": 0.61}}, "ground_state": {"method": "r²SCAN", "program": "our DFT code", "energy_above_hull_meV_per_atom": 38, "magnetic_order": "none"}, "notes_on_the_results": {"notes": ["Within 1.5 eV of the Fermi level the density of states, per eV and atom and averaged over about 0.1 eV, is highest (1.66) at the lower end of that range. Within 1.5 eV of the Fermi level it is lowest (0.37) at +0.95 eV."]}, "run_times": {"this_property": ["Our DFT code, r²SCAN single point with density of states (7 atoms, 468 k-points, 2,904-point k-mesh for the density of states): 65 s on 16 vCPUs (Intel Xeon)."]}}